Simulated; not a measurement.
{"formula": "SrAu2Te2", "space_group": "P-3m1", "property": "lattice thermal conductivity", "of": {"temperature_K": 600}, "method": {"name": "the phonons' Boltzmann equation with three-phonon, four-phonon and isotope scattering but none by electrons, and wave-like tunnelling between branches, on forces from r²SCAN+rVV10", "program": "The DFT code, phono3py 4.13 and FourPhonon 1.3, with our own scripts for the force constants", "known_error": "In our tests near 300 K, some in PBEsol, crystals that were too anharmonic for this method or had imaginary modes came out at 0.3 to 4 times the measured value."}, "notes": ["The crystal is taken as perfectly ordered, and any mixing of its elements on one kind of site, as in a solid solution, would usually lower the conductivity, and greatly if their masses differ widely.", "The supercells' electrons are smeared by 0.2 eV, which weakens any anomaly that comes from the Fermi surface.", "Wavevectors q are in the reciprocal axes of the conventional cell.", "The values leave out spin–orbit coupling."], "caution": "Some of these results are doubtful; see the notes after them.", "values": {"conductivity_W_per_m_K": null}, "structure": {"cell": {"a": 4.667, "c": 7.799}, "sites": [["Sr", "1a", 0, 0, 0], ["Au", "2d", "1/3", "2/3", 0.2569], ["Te", "2d", "1/3", "2/3", 0.7161]], "relaxed_in": "r²SCAN+rVV10", "starting_structure": "a calculated one from the Alexandria database"}, "ground_state": {"method": "r²SCAN+rVV10", "program": "dft", "energy_above_hull_meV_per_atom": 121, "magnetic_order": "none"}, "notes_on_the_results": {"notes": ["The conductivity isn't settled, since in displacements as large as thermal motion's at 600 K the cubic forces are 38.8% of the harmonic ones, and we trust force constants of the lattice at rest only up to 30%. The fitted force constants give no imaginary phonon.", "Its phonons' widths are on average 15.2% of their frequencies, counting none as over 100%, where we trust this perturbation theory only up to 8%. Without four-phonon scattering, whose calculated rates are unsure once they are so high, the mean width would be 9.6%. Much of the heat would pass by tunnelling between modes, which this method overestimates in a crystal of weakly bound layers, chains or molecules. The solution itself came to 0.34 W/(m K), as a mean over directions. That and the figures below may be far off, and count as no values. In our tests, crystals that were too anharmonic mostly came out at 0.4 to 0.9 times their measured conductivities, but CuI at 4 times. The force constants were fitted to the forces in 114 randomly displaced supercells, without the long-range forces of Born charges, which need a gap.", "By direction, the solution came to 0.45 W/(m K) in the plane of a and b, and 0.11 along c. The lowest isn't settled, since much of it is tunnelling between modes, which this method overestimates across weakly bound layers or chains.", "In r²SCAN+rVV10 the crystal has no gap, or one of under 0.1 eV. Heat that electrons carry, which is most of a good metal's, is left out, and so is their scattering of phonons. In our test, InAs, InSb and black phosphorus, whose calculated gaps are under 0.1 eV, came within 13% of their measured conductivities. Cu, TiC and θ-TaN came within 15% of the lattice's part in published calculations that have that scattering, but W was 4 times as high. Al was about 2 to 3.5 times as high as published even without it. TiN, HfN, TaC and NbC, which were checked for their high values, were 4 to 9 times as high as published lattice parts.", "The heat capacity is 1.40 MJ/(m³ K). In displacements as large as classical thermal motion's, the cubic forces are 39% of the harmonic ones. The strongest bonds set that figure, which says little of a loosely held atom. Over all the modes, most of which carry little heat, the phonons' widths are on average 15.2% of their frequencies, and would be 9.6% without four-phonon scattering. Four-phonon collisions make 38% of the scattering of those that carry the heat.", "Half of the heat is carried by phonons below 25 cm⁻¹, and nine tenths below 128, in a spectrum that reaches 171. Half is carried by free paths of over 4.5 nm, in modes that hold 1.3% of the heat capacity. Half is carried by phonons that are faster than 1.2 km/s, and half by those that live longer than 2.6 ps. These medians follow whichever modes still carry the heat, so more scattering can raise them.", "By frequency, in steps of 20 cm⁻¹ from zero, the shares of the heat are 39, 33, 10, 3, 1, 4, 2 and 6%, with 2% above 160. By branch, counted from the lowest at each wavevector, the first 6 carry 17, 38, 13, 3, 2 and 6%, and the other 9 together 20%.", "These are the 8 modes with the largest shares of the heat on this mesh of 2,601 wavevectors, each with its number of equivalent wavevectors, its frequency, speed and lifetime, and their joint share: branch 2 at q = (1/17, 0, 0), ×6, 9 cm⁻¹, 1.7 km/s, 43 ps, 6.1%; branch 2 at q = (0, 1/17, 1/9), ×6, 10 cm⁻¹, 1.6 km/s, 35 ps, 3.8%; branch 2 at q = (1/17, 0, 1/9), ×6, 10 cm⁻¹, 1.6 km/s, 30 ps, 3.1%; branch 3 at q = (0, 1/17, 1/9), ×6, 19 cm⁻¹, 3.4 km/s, 5.4 ps, 2.6%; branch 1 at q = (1/17, 0, 0), ×6, 5 cm⁻¹, 1.1 km/s, 39 ps, 2.3%; branch 3 at q = (1/17, 0, 0), ×6, 18 cm⁻¹, 3.5 km/s, 2.5 ps, 1.5%; branch 3 at q = (1/17, 1/17, 4/9), ×12, 31 cm⁻¹, 2.5 km/s, 4.2 ps, 1.5%; branch 2 at q = (0, 0, 1/9), ×2, 5 cm⁻¹, 0.92 km/s, 85 ps, 1.3%. The modes nearest Γ also stand for the longer waves that the mesh misses, so their shares, and those of the lowest frequencies, depend on the mesh. The four-phonon rates are sampled at random, so the lifetime and share of a mode that is scattered mostly that way can be far off.", "It would be 67% higher without four-phonon scattering, the same with one isotope of each element, and 2% lower by relaxation times, which treat every collision as resisting the flow. Tunnelling between modes gives 27% of it, or 0.09 W/(m K), which is left out of the shares of the heat above. Our own correction for the longest sound waves, which phono3py's mesh samples poorly, gives 7% of the conductivity. In grains of 100 nm, whose walls scatter every phonon, it is 0.31 W/(m K), or 91% as much. That includes 0.09 W/(m K) of tunnelling, which was calculated again with the walls' scattering added to the modes' widths. Of the heat in those grains, tunnelling aside, half is carried below 29 cm⁻¹ and nine tenths below 139, and the lowest three branches carry 65%. Tunnelling isn't calculated again for the mean values without four-phonon scattering and with one isotope of each element, but is held at 0.09 W/(m K).", "By the fitted force constants, the lowest optical mode at Γ is 25 cm⁻¹, moving the atoms mostly along c, with 57% of its kinetic energy on Te and 42% on Au; and the lowest mode of the waves that double the cell, at A, is 14 cm⁻¹, moving the atoms mostly perpendicular to c, with 55% of its kinetic energy on Au, 33% on Te and 12% on Sr. Under 40 cm⁻¹ the fit can be off by tens of cm⁻¹, and can hide a weak instability. A mode can be low because its atoms are heavy, so these shares needn't show which atom is held most loosely.", "At 600 K its phonons are strongly damped. Heat then also shifts their frequencies, which is left out, and can change the value by a third or more.", "A separate calculation of its harmonic spectrum, by frozen waves, found no imaginary mode at its own wavevectors."]}, "run_times": {"this_property": ["Drawing of randomly displaced supercells: 2 s on 4 vCPUs (Intel Xeon).", "r²SCAN+rVV10 single point, 118 runs: from 9 s (20 atoms, 3×3×3 k-mesh) to 42 s (30 atoms, 48 k-points) on 16 vCPUs (AMD EPYC), summing to 39 min.", "phono3py and FourPhonon, phonon Boltzmann transport with three-phonon scattering and randomly sampled four-phonon processes, after a fit of force constants to given forces (5 atoms, 2,601 three-phonon q-points): 3.2 min on 16 vCPUs (AMD EPYC).", "Together these used 11 vCPU-hours."]}}